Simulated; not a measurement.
{"formula": "Ba8In3Ga2", "space_group": "Cmmm", "property": "plasma frequency and Fermi velocity", "method": {"name": "r²SCAN", "program": "The DFT code and BoltzTraP2 26.3.1", "known_error": "In our tests on 28 metals, its plasma frequencies missed the measured ones by 13% in the median and were mostly too high, most of all in the magnets Fe and FeSn, at 1.7 and 2.6 times the measured."}, "notes": ["BoltzTraP2 interpolated the bands from 1183 irreducible k-points. The sums over the Fermi surface are at 300 K, without spin–orbit coupling. The plasma frequency is Drude's, unscreened. All electrons are taken to have one mean free path λ, which isn't calculated. Correlations that make electrons heavier are left out.", "These are the figures of the magnetic order that is given, and can change much with that order."], "caution": "The crystal's structure or ground state is in some doubt; see the notes after the results.", "structure": {"cell": {"a": 11.744, "b": 16.886, "c": 5.866}, "sites": [["Ba", "4i", 0, 0.1297, 0], ["Ba", "4i", 0, 0.3672, 0], ["Ba", "8q", 0.2483, 0.3692, 0.5], ["In", "2c", 0.5, 0, 0.5], ["In", "4g", 0.2565, 0, 0], ["Ga", "4j", 0, 0.25, 0.5]], "relaxed_in": "r²SCAN", "starting_structure": "a calculated one from the Alexandria database"}, "values": {"plasma_frequency_eV": 1.56, "rms_fermi_velocity_1e5_m_per_s": 2.3, "resistivity_times_mean_free_path_1e-16_ohm_m2": 49.6, "lowest_plasma_frequency_eV": 1.54, "highest_plasma_frequency_eV": 1.62, "resistivity_times_mean_free_path_along_best_axis_1e-16_ohm_m2": 44.2, "resistivity_times_mean_free_path_along_worst_axis_1e-16_ohm_m2": 53.1, "spin_polarisation_of_current_percent": -38}, "ground_state": {"method": "r²SCAN", "program": "dft", "energy_above_hull_meV_per_atom": 91, "magnetic_order": "ferrimagnetic"}, "notes_on_the_results": {"notes": ["The plasma frequency is 1.62 eV along b, 1.54 along a and 1.54 along c, with a root mean square of 1.56.", "The resistivity times λ is 44.2 × 10⁻¹⁶ Ω m² along b, 52.6 along c and 53.1 along a, with a harmonic mean of 49.6.", "The mean plasma frequency is 0.87 eV for the majority spin and 1.30 eV for the minority spin, which add in squares. In these sums the two spins have 0.34 and 0.46 states per eV and atom, with root-mean-square velocities of 1.96 and 2.52 × 10⁵ m/s. With one relaxation time, the current's spin polarisation is 38%, in favour of the minority spin.", "The remaining notes are on the crystal's structure and ground state.", "DFT often gives a metal weak moments that the real one lacks, so this one's may not be real."]}, "run_times": {"this_property": ["r²SCAN single point with band energies, 10 runs (13 atoms, 144 k-points, spin-polarised): from 41 s (bands at 30 k-points) to 2.1 min (bands at 320 k-points) on 16 vCPUs, summing to 15 min.", "BoltzTraP2, band interpolation and Boltzmann transport, 5 runs (13 atoms, 19 bands): from 3 s (30 irreducible k-points) to 13 s (1,183 irreducible k-points) on 4 vCPUs (Intel Xeon), summing to 26 s.", "Together these used 4.1 vCPU-hours."]}}